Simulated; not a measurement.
{"material": "amorphous Ge₁₀Te₇₇Se₁₃", "nominal_atomic_percent": {"Ge": 10.0, "Se": 13.0, "Te": 77.0}, "how_its_cells_were_made": "A learned potential (a NEP) cooled 6 melts of about 100 atoms (starting temperature 1200 K) at 0.7 K/ps, under 0.3 GPa, and another, PET-MAD, annealed them. VASP, in r²SCAN+rVV10 without spin, then relaxed each glass's atoms and volume at 0 K. The melts were cooled under a load, which was chosen to bring six trial glasses near their measured densities. So fast a quench leaves more disorder than a real glass has, and the composition may really crystallise or unmix.", "cell": "Number 1 of 6. One cell's values scatter about the glass's.", "atoms_in_the_cell": {"Ge": 10, "Se": 13, "Te": 77}, "structure": {"method": "A learned potential's quench, last relaxed in r²SCAN+rVV10 by our DFT code.", "cubic_cell_side_angstrom": 15.276, "positions_angstrom": {"Ge": [[9.11, 2.91, 13.31], [10.42, 12.41, 0.18], [11.52, 9.45, 13.57], [10.81, 0.93, 0.91], [13.34, 9.14, 4.73], [0.3, 5.95, 0.48], [12.4, 11.64, 6.77], [10.07, 11.56, 11.93], [3.43, 4.84, 10.98], [0.49, 11.7, 4.92]], "Se": [[2.96, 6.44, 12.72], [9.1, 12.36, 10.01], [0.3, 9.49, 3.98], [12.34, 10.81, 11.79], [9.92, 13.46, 13.4], [12.01, 10.6, 0.36], [11.51, 14.02, 1.58], [12.12, 11.19, 4.45], [2.83, 12.13, 5.04], [9.2, 9.66, 13.13], [14.3, 13.14, 14.52], [12.37, 1.47, 14.44], [12.12, 7.17, 13.51]], "Te": [[13.16, 7.95, 7.06], [2.77, 12.03, 0.65], [6.28, 12.55, 0.24], [7.83, 8.72, 9.01], [3.05, 4.37, 7.08], [5.67, 11.99, 9.4], [11.45, 3.8, 14.1], [1.9, 11.86, 11.69], [3.31, 10.36, 3.15], [12.67, 15.11, 11.55], [2.34, 8.31, 9.64], [3.02, 8.54, 0.54], [1.88, 14.37, 2.23], [0.74, 15.03, 14.14], [13.25, 5.91, 9.95], [0.98, 0.11, 7.47], [0.1, 0.58, 11.49], [14.47, 3.96, 6.88], [6.69, 5.66, 1.71], [10.94, 6.82, 11.06], [3.81, 0.55, 10.49], [8.89, 0.89, 5.85], [3.42, 7.98, 5.4], [9.67, 8.19, 2.79], [0.05, 2.0, 1.53], [0.28, 9.87, 10.56], [13.56, 13.63, 9.34], [8.4, 11.38, 1.46], [0.41, 6.42, 13.07], [14.44, 1.29, 5.82], [0.1, 6.06, 5.39], [7.35, 14.47, 7.44], [4.72, 2.23, 7.59], [9.34, 4.05, 2.75], [4.47, 1.12, 0.49], [3.45, 0.17, 6.21], [8.86, 1.53, 11.07], [12.8, 3.15, 10.17], [6.74, 13.42, 11.58], [5.83, 10.84, 13.33], [5.83, 14.0, 3.68], [13.9, 4.3, 1.59], [6.32, 7.8, 5.57], [14.75, 13.4, 3.21], [14.26, 8.17, 0.95], [8.73, 4.66, 5.37], [6.27, 7.84, 11.1], [3.17, 9.84, 7.44], [6.49, 8.27, 2.85], [12.49, 7.3, 3.01], [1.43, 3.97, 9.57], [8.48, 12.17, 6.41], [9.15, 6.34, 8.49], [4.82, 2.77, 12.04], [11.22, 9.74, 8.06], [3.06, 12.86, 9.27], [4.25, 14.23, 12.74], [5.61, 8.41, 14.74], [0.12, 3.4, 12.3], [1.75, 1.91, 3.77], [11.7, 4.16, 6.13], [0.52, 11.08, 14.48], [7.72, 5.1, 12.83], [14.97, 11.42, 7.35], [2.61, 2.47, 14.09], [8.69, 6.33, 15.16], [5.0, 6.04, 9.25], [7.09, 3.45, 10.04], [11.44, 2.19, 3.16], [8.37, 1.34, 0.02], [2.75, 5.91, 1.43], [10.62, 2.88, 8.46], [6.34, 11.43, 4.81], [8.38, 14.82, 3.43], [9.57, 7.45, 5.52], [4.25, 2.71, 2.72], [11.68, 14.08, 7.31]]}}, "density": {"method": "The volume that VASP's r²SCAN+rVV10 gave after the learned potential's quench.", "known_error": "It was about 4% under the measured density in 32 chalcogenide glasses and films.", "g_per_cm3": 5.39}, "thermal_conductivity": {"method": "Calculated by the harmonic theory of Allen and Feldman, in r²SCAN+rVV10 without spin, by our plane-wave PAW DFT code. That relaxed the cell's atoms again at its volume, to 0.003 eV/Å, and found its force constants by perturbation theory, at 300 eV and Γ. They were interpolated to 4×4×4 wavevectors, with the long-ranged forces of the Born charges. A mode's diffusivity sums its couplings to the others by the heat flux, and we gave that sum's delta function a Gaussian's standard deviation of 0.27 meV, which is four spacings of the lower half of the modes. The modes have Bose–Einstein statistics, and the structure is frozen at every temperature. Anharmonicity, the long free paths of sound waves, any electrons' heat and a film's interfaces are left out.", "known_error": "It usually reads low, and it failed its check on changes. For about 35 chalcogenide glasses and films at room temperature, it gave a median of about 0.75 of the measured value, and 0.6 to 1.15 for eight in ten. Most bulk selenides read about 0.7, as did Ge₂Sb₂Te₅, the best-measured film, while one laboratory's films and two Te-rich glasses mostly read high. It followed the changes among bulk Ge–Ga–Se glasses, but among like tellurides it did worse than assuming none. Other temperatures are unchecked, and many such glasses soften or crystallise below 600 K.", "at_300_k_w_per_m_k": 0.121, "along_x_y_and_z_at_300_k_w_per_m_k": [0.108, 0.121, 0.134], "by_temperature_w_per_m_k": {"100 K": 0.115, "150 K": 0.119, "200 K": 0.12, "250 K": 0.12, "300 K": 0.121, "400 K": 0.121, "500 K": 0.121, "600 K": 0.121}}, "dielectric_response": {"method": "Perturbation theory in r²SCAN+rVV10 by our DFT code, on one shifted k-point, with the ions' part from the harmonic modes at Γ. One soft mode can dominate that part in a cell.", "known_error": "These weren't checked against measurements, and defect levels in a quenched cell's gap can inflate them. In 99 chalcogenide cells the electronic constant was a median 6% above that of a method in VASP, and the static one 9%. In this cell, the program warned that the k-points may be too few for this response.", "electronic_dielectric_constant": 15.3, "static_dielectric_constant": 29.3, "mean_born_charges_e": {"Ge": 2.47, "Se": -1.77, "Te": -0.02}}, "run_times": ["r²SCAN+rVV10 relaxation, perturbation theory with a field and Allen–Feldman sums in our DFT code (100 atoms): 3,249 s on 16 vCPUs (AMD EPYC)."]}